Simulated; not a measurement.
{"step": "CCHNC* → CHC* + CN*", "face": "Ni(111)", "about": "Part of a network of reactions for the thermal atomic layer deposition of Ni on itself. The slab was cut from the crystal at rev-vdW-DF2's lattice (a = 3.497 Å), and is 6.1 Å thick, with its lowest 50% of atoms held. It's a magnet in rev-vdW-DF2, with up to 0.7 μB on an atom, and the learned potentials that proposed its structures take no spin. In rev-vdW-DF2's tests of this slab with Cl, CO and an adatom, a finer k-mesh than the energies' moved an energy of adsorption by up to 0.01 eV (0.8%), a wider cell (where the site was the same) by 0.007 eV (0.4%), and more held layers by 0.01 eV (0.6%), where the percentages are of those energies' mean size. r²SCAN+rVV10 makes the clean slab a stronger magnet than rev-vdW-DF2 does (0.81 μB an atom against 0.65), and can stand apart on it: counted from CH₄ and H₂, it puts a C atom 0.48 eV higher, against at most 0.13 on the pure metals without spin.", "method": "Plane-wave PAW DFT in our DFT code. rev-vdW-DF2 made the structures and vibrations, from starts that learned potentials proposed, and r²SCAN+rVV10, optB88-vdW and RPBE are single points on those structures. optB88-vdW is close kin to rev-vdW-DF2, so their agreement shows little, and RPBE has no dispersion, so it binds large fragments too weakly. A star marks what is adsorbed. Each fragment is alone in its cell on a clean face, where a film that grows is crowded and rough. Energies are electronic, with no zero-point energy unless they say so. The slab is Ni64, with its lowest 32 atoms held, in a cell of 0.85 nm² by 22.5 Å, with a dipole correction. Its k-mesh is 2×2 shifted for structures and 3×3 shifted for energies, which are extrapolated from a Gaussian smearing of 0.2 eV. Each energy had a search for lower electronic states. rev-vdW-DF2's also tested for a magnet, and the other methods have spin only where it found one. Wavenumbers are with the slab held still, so by the reduced mass the stretch of a bond to one of its atoms is too low, by up to about half where that atom is much the lighter. Reactants and products are each at their lowest found, and apart, from runs that aren't among those timed here. Atoms count as bonded within 1.22 times the sum of their covalent radii plus 0.1 Å, and hollows of different stacking aren't told apart.", "search": "The learned potential PET-MAD began 18 scans and 40 guesses with the bonds half made, and refined the lowest, which it also tried at 24 other places. Another learned potential climbed from 32 copies of the lowest tops. DFT tried 3 of the lowest paths, and a lower one may exist. Moves between sites and conformers are taken to be faster than the step. One calculator jumped between all these structures, which is the likely cause of any warning on its trajectory's energy.", "known_errors": ["Against 15 barriers of small molecules on Ru, Rh, Ir and NiAl, derived from measurements (three are those of functionals that match molecular beams, one of them RPBE), the mean absolute error was 0.41 eV (46% of the mean size) in rev-vdW-DF2, 0.50 (55%) in r²SCAN+rVV10, 0.35 (39%) in optB88-vdW and 0.16 (18%) in RPBE. On average rev-vdW-DF2 put the 7 from the gas 0.56 eV (77%) too low, the 5 splittings on the surface 0.29 eV (31%) too low and the 3 recombinations 0.28 eV (22%) too high. In rev-vdW-DF2, 29 differences between them of over 0.2 eV (0.87 on average) were 58% off, and 86% had the right sign. So rev-vdW-DF2 missed our pass mark (0.2 eV and 25%, with differences under 50% off and 85% right in sign). RPBE met it. Trends between faces are barely tested. No measured case had a halogen, a precursor or a large ligand, or was on Mo or a silicide.", "A random 162 steps were searched again on PET-MAD alone, about three times as hard and from another seed. In rev-vdW-DF2 its top was over 0.1 eV lower (about 14% of a typical barrier) in 24, and that much higher in 11. Only 10 of the lower ones were converged saddles that lead to the products, and those were at most 0.5 eV lower.", "As a test of the program alone, VASP made r²SCAN+rVV10 single points on the same structures for 1099 steps of smaller fragments without spin. Its barriers differed from our DFT code's by a mean 0.004 eV (0.6% of their mean size), and by at most 0.03."], "outcome": "The top is a saddle that was converged on DFT's forces, with a negative curvature along its mode. DFT relaxations from its two sides gave the structures before and after it. Those could stop at 0.05 eV/Å, so either may be a shelf and no true minimum.", "top_above_the_reactants_eV": {"rev-vdW-DF2": 1.13, "r²SCAN+rVV10": 0.94, "optB88-vdW": 1.1, "RPBE": 1.25, "range": "0.31 eV, 28% of their mean size (0.19 eV without RPBE)"}, "reaction_energy_eV": {"rev-vdW-DF2": -0.03, "r²SCAN+rVV10": -0.44, "optB88-vdW": 0.02, "RPBE": 0.2, "range": "0.64 eV, 371% of their mean size (0.46 eV without RPBE)", "signs": "differ, but only by RPBE's"}, "rates": {"about": "By transition-state theory, at kT/h over the highest in free energy of the top and the two sides, with no tunnelling, diffusion or count of equivalent paths. Where two fragments meet, a constant is per site, and is to be multiplied by both coverages. The adsorbate's atoms vibrate harmonically on a rigid slab, with imaginary modes and those under 50 cm⁻¹ raised to that, which understates the entropy of what is loosely bound.", "°C": [200, 300, 400], "forward": {"rev-vdW-DF2_zero_point_change_to_the_top_eV": -0.1, "rev-vdW-DF2_prefactor_over_the_top_at_300_°C_per_s": "2.2e+13", "log10_rate_constant_per_s": {"rev-vdW-DF2": [2.2, 4.2, 5.7], "r²SCAN+rVV10": [4.2, 5.9, 7.1], "optB88-vdW": [2.6, 4.5, 5.9], "RPBE": [0.9, 3.2, 4.8], "range": [3.3, 2.7, 2.3], "range_without_RPBE": [2.0, 1.7, 1.4]}}, "backward": {"rev-vdW-DF2_zero_point_change_to_the_top_eV": -0.01, "rev-vdW-DF2_prefactor_over_the_top_at_300_°C_per_s": "9.0e+12", "log10_rate_constant_per_s": {"rev-vdW-DF2": [0.7, 2.8, 4.4], "r²SCAN+rVV10": [-1.7, 0.9, 2.7], "optB88-vdW": [1.6, 3.6, 5.0], "RPBE": [1.8, 3.8, 5.2], "range": [3.5, 2.9, 2.5], "range_without_RPBE": [3.3, 2.7, 2.3]}}}, "in_rev-vdW-DF2": {"apart": {"CCHNC*": "C to 3 Ni (×2)", "CHC*": "C to 3 Ni (×2)", "CN*": "C to 3 Ni; N to 3 Ni"}, "along_the_path": {"before": {"eV_against_the_top_on_the_structures_mesh": -0.64, "parting_C2–N4_Å": 1.44, "bonded": "C to 3 Ni (×2); C to 1 Ni; N to 1 Ni"}, "top": {"eV_against_the_top_on_the_structures_mesh": 0.0, "parting_C2–N4_Å": 2.03, "bonded": "C to 3 Ni (×2); C to 1 Ni; N to 1 Ni"}, "after": {"eV_against_the_top_on_the_structures_mesh": -1.04, "parting_C2–N4_Å": 4.38, "bonded": "C to 3 Ni (×3)"}}, "at_the_top": {"bonds_to_the_slab_Å": {"C1–Ni(s)": [1.84, 1.92, 1.95], "C2–Ni(s)": [1.97], "N4–Ni(s)": [2.2], "C5–Ni(s)": [1.91, 1.92, 2.01]}, "own_bonds_Å": {"C1–C2": 1.34, "C2–H3": 1.08, "N4–C5": 1.24}, "bader_charge_e": -1.01, "bader_charges_e": {"C1": -0.38, "C2": -0.11, "H3": 0.14, "N4": -1.03, "C5": 0.38}, "work_function_eV": {"clean": 5.33, "with_it": 5.32}, "d_band_centre_of_the_bonded_atoms_when_clean_eV": -1.46, "moment_of_the_cell_μB": {"clean": 41.45, "with_it": 39.66}, "largest_move_of_a_slab_atom_Å": 0.15, "wavenumbers_cm-1": "417i 151 199 275 298 339 402 419 430 481 714 862 1347 1604 3171", "structure_Å": "C1 0.00 0.00 1.26; C2 -0.10 1.15 1.94; H3 0.28 1.64 2.83; N4 -1.99 1.86 2.10; C5 -2.25 2.79 1.33; Ni(s) -1.11 -0.83 0.04; Ni(s) 1.37 -0.75 0.15; Ni(s) 0.21 1.49 0.02; Ni(s) -2.35 1.28 0.00; Ni(s) -3.53 3.53 0.13; Ni(s) -1.08 3.61 0.04"}}, "run_times": ["a search for a fragment's poses with the learned potential PET-MAD (69 atoms): 655 s on 16 vCPUs (Intel Xeon).", "a search for a step's saddles with the learned potential PET-MAD (69 atoms): 608 s on 16 vCPUs (Intel Xeon).", "rev-vdW-DF2 search for a saddle and its ends in our DFT code, with the learned potential PET-MAD choosing the steps (69 atoms): 2,122 s on 16 vCPUs (Intel Xeon).", "rev-vdW-DF2 relaxation of a slab in our DFT code (64 atoms): 78 s on 16 vCPUs (AMD EPYC).", "rev-vdW-DF2 single point on a slab in our DFT code, with a search for lower electronic states, 3 runs (64 to 69 atoms): 145 to 209 s each on 16 vCPUs (AMD EPYC, Intel Xeon).", "r²SCAN+rVV10 single point on a slab in our DFT code, with a search for lower electronic states, 2 runs (64 to 69 atoms): 550 to 664 s each on 16 vCPUs (Intel Xeon).", "optB88-vdW single point on a slab in our DFT code, with a search for lower electronic states, 2 runs (64 to 69 atoms): 158 to 564 s each on 16 vCPUs (AMD EPYC, Intel Xeon).", "RPBE single point on a slab in our DFT code, with a search for lower electronic states, 2 runs (64 to 69 atoms): 221 to 316 s each on 16 vCPUs (Intel Xeon).", "searches for saddles and their ends with a learned potential, and not DFT (69 atoms): 18 s on one shared H100.", "rev-vdW-DF2 force constants of an adsorbate by finite differences in our DFT code (69 atoms): 952 s on 16 vCPUs (AMD EPYC)."]}